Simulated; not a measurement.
{"formula": "CaLaAgSn", "space_group": "F-43m", "property": "optical response and colour of a metal", "method": {"name": "r²SCAN", "program": "dft", "known_error": "In our tests on 21 metals, its reflectance near 633 nm missed the measured one by 4 percentage points in the median, but by 19 to 28 in copper, TiN and AuAl₂, and in an earlier test by 38 in VN."}, "notes": ["The spectrum is that of independent particles, without local fields or spin–orbit coupling. The free electrons' damping isn't calculated, but taken as 0.1 eV. The transitions between bands are smeared by 0.1 eV, and their lifetimes, which would smooth peaks and dips, are left out.", "A reflectance is a flat surface's at normal incidence, and the colour is that of its mirror reflection in daylight. They and ε are means over polarisations. The film is free-standing and has that mean ε, and the sunlight is AM1.5G. The sphere is far smaller than the wavelength, and a value for a range is a mean over photon energy. The dip is the lowest clear local minimum from 390 to 750 nm, and its place is only rough.", "r²SCAN puts the filled d bands of Ag too high, so any transitions from them begin too low, in a true metal by some tenths of an eV. r²SCAN misplaces the f levels of La, so the transitions from or to them are unreliable.", "The lowest plasmon is taken as the first energy at which ε₁ rises through zero with an ε₂ under 2, or under 5 if that zero is sharp. The strongest peak of energy loss can lie far higher. Over 8 eV ε₁ often grazes zero, so the plasmon can be many eV wide, and another zero could have counted. Its energy hasn't been tested against measurement."], "structure": {"cell": {"a": 7.671}, "sites": [["Ca", "4a", 0, 0, 0], ["La", "4b", 0.5, 0.5, 0.5], ["Ag", "4c", 0.25, 0.25, 0.25], ["Sn", "4d", 0.75, 0.75, 0.75]], "relaxed_in": "r²SCAN", "starting_structure": "a calculated one from the Alexandria database"}, "values": {"unscreened_plasma_energy_of_free_electrons_eV": 3.02, "lowest_plasmon_eV": 11.16, "interband_onset_eV": null, "reflectance_percent": {"450 nm": 63, "550 nm": 53, "633 nm": 46, "650 nm": 45}, "permittivity_at_633_nm": {"ε1": 7.9, "ε2": 17}, "dip_in_reflectance": {"wavelength_nm": 670, "reflectance_percent": 44}, "interband_ε2": {"0.5 eV": 28, "0.75 eV": 16, "1 eV": 14, "1.25 eV": 19, "1.5 eV": 20, "2 eV": 18, "3 eV": 8.1, "5 eV": 6.4}, "colour_CIELAB": {"L*": 78, "a*": -3, "b*": -8, "C*": 9}, "sunlight_absorbed_by_an_opaque_piece_percent": 48, "daylight_through_a_10_nm_film_percent": 21, "absorption_of_a_small_sphere_in_water_um2_per_um3": {"400 to 700 nm": 17, "700 to 1350 nm": 6.6}, "mean_interband_ε2_from_800_to_2500_nm": 18}, "ground_state": {"method": "r²SCAN", "program": "dft", "energy_above_hull_meV_per_atom": 28, "magnetic_order": "none"}, "notes_on_the_results": {"notes": ["The mean ε₁ first rises through zero at 0.90 eV, but with an ε₂ of 15 that is too damped to count as a plasmon. The lowest zero that is sharp, or has little loss, is the plasmon at 11.16 eV.", "Up to 8 eV, the mean ε₂ of the transitions between bands has local peaks of 22 at 1.4 eV, 22 at 2.3 eV and 7.3 at 4.5 eV. It is already over 1 at 0.3 eV, the lowest energy that is looked at, so no onset is given. A clear window, in which it stays under 1 just above the plasmon, is looked for only where the plasmon lies under 5 eV.", "Between 0.5 and 5 eV, a small sphere of it in water absorbs with its most prominent peak at 3.36 eV, where its cross-section for each volume is 63 μm² per μm³ and ε is −2.4 + 5.5i. By 5 eV that cross-section has risen further, to 80. The sphere's plasmon needs ε₁ near −3.5 and a small ε₂."]}, "run_times": {"this_property": ["r²SCAN single point with independent-particle optics (4 atoms, 8×8×8 k-mesh, 77 bands, k·p interpolation between the k-points): 36 s on 4 vCPUs (AMD EPYC)."]}}